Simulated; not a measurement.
{"formula": "Pt7Sb", "space_group": "Fm-3m", "property": "optical response and colour of a metal", "method": {"name": "r²SCAN", "program": "dft", "known_error": "In our tests on 21 metals, its reflectance near 633 nm missed the measured one by 4 percentage points in the median, but by 19 to 28 in copper, TiN and AuAl₂, and in an earlier test by 38 in VN."}, "notes": ["The spectrum is that of independent particles, without local fields or spin–orbit coupling. The free electrons' damping isn't calculated, but taken as 0.1 eV. The transitions between bands are smeared by 0.1 eV, and their lifetimes, which would smooth peaks and dips, are left out.", "A reflectance is a flat surface's at normal incidence, and the colour is that of its mirror reflection in daylight. They and ε are means over polarisations. The film is free-standing and has that mean ε, and the sunlight is AM1.5G. The sphere is far smaller than the wavelength, and a value for a range is a mean over photon energy. The dip is the lowest clear local minimum from 390 to 750 nm, and its place is only rough.", "The lowest plasmon is taken as the first energy at which ε₁ rises through zero with an ε₂ under 2, or under 5 if that zero is sharp. The strongest peak of energy loss can lie far higher. Over 8 eV ε₁ often grazes zero, so the plasmon can be many eV wide, and another zero could have counted. Its energy hasn't been tested against measurement."], "values": {"unscreened_plasma_energy_of_free_electrons_eV": 3.76, "lowest_plasmon_eV": 23.87, "interband_onset_eV": null, "reflectance_percent": {"450 nm": 56, "550 nm": 62, "633 nm": 58, "650 nm": 59}, "permittivity_at_633_nm": {"ε1": -3.2, "ε2": 23}, "dip_in_reflectance": {"wavelength_nm": 420, "reflectance_percent": 54}, "interband_ε2": {"0.5 eV": 140, "0.75 eV": 118, "1 eV": 66, "1.25 eV": 40, "1.5 eV": 30, "2 eV": 24, "3 eV": 16, "5 eV": 7.6}, "plasmonic_quality_−ε1/ε2_at_633_nm": 0.14, "colour_CIELAB": {"L*": 83, "a*": -4, "b*": 4, "C*": 6}, "sunlight_absorbed_by_an_opaque_piece_percent": 32, "daylight_through_a_10_nm_film_percent": 18, "absorption_of_a_small_sphere_in_water_um2_per_um3": {"400 to 700 nm": 14, "700 to 1350 nm": 3.5}, "mean_interband_ε2_from_800_to_2500_nm": 75}, "structure": {"cell": {"a": 7.985}, "sites": [["Pt", "4a", 0, 0, 0], ["Pt", "24d", 0, 0.25, 0.25], ["Sb", "4b", 0.5, 0.5, 0.5]], "relaxed_in": "r²SCAN", "starting_structure": "a calculated one from the Materials Project"}, "ground_state": {"method": "r²SCAN", "program": "dft", "energy_above_hull_meV_per_atom": 34, "magnetic_order": "none"}, "notes_on_the_results": {"notes": ["The mean ε₁ first rises through zero at 5.63 eV, but with an ε₂ of 5.9 that is too damped to count as a plasmon. The lowest zero that is sharp, or has little loss, is the plasmon at 23.87 eV.", "The mean ε₂ of the transitions between bands is already over 1 at 0.3 eV, the lowest energy that is looked at, so no onset is given. A clear window, in which it stays under 1 just above the plasmon, is looked for only where the plasmon lies under 5 eV.", "The absorption of a small sphere of it in water has no strong, clear peak between 0.5 and 5 eV, but rises to 64 μm² per μm³ by 5 eV. The sphere's plasmon needs ε₁ near −3.5 and a small ε₂."]}, "run_times": {"this_property": ["r²SCAN single point with independent-particle optics (8 atoms, 8×8×8 k-mesh, 74 empty bands): 3.0 min on 4 vCPUs (AMD EPYC)."]}}